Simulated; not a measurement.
{"step": "H in the N vacancy → the vacancy + H on a nearby anion, in a cell of charge +2", "site": "a vacancy of N", "place": "3.5 Å into the Al₀.₂₅Ga₀.₇₅N from interface 1, the Ga face, (0001), of GaN under Al₀.₂₅Ga₀.₇₅N", "stack": "Al₀.₂₅Ga₀.₇₅N on GaN(0001)", "series": ["the reactions of one N vacancy (at N193, a vacancy of N) in a stack of Al₀.₂₅Ga₀.₇₅N on GaN(0001), by the reagent", "the step H in the N vacancy → the vacancy + H on a nearby anion, in a cell of charge +2, at the N vacancy of Al₀.₂₅Ga₀.₇₅N in a stack of Al₀.₂₅Ga₀.₇₅N on GaN(0001), by its depth at interface 1, the Ga face, (0001), of GaN under Al₀.₂₅Ga₀.₇₅N"], "model": "The clean cell has 320 atoms and is 12.7 × 11.0 Å in the plane. It repeats 13 Å of GaN and 13 Å of Al₀.₂₅Ga₀.₇₅N, with no vacuum. The cell is a coherent (0001) superlattice of 13 Å of GaN and 13 Å of Al₀.₂₅Ga₀.₇₅N, with GaN's r²SCAN lattice constant in the plane (a = 3.184 Å). The Al₀.₂₅Ga₀.₇₅N is stretched by 0.7%. An alloy is ordered, so that each site's four neighbours have their sublattice's mean composition, and its band edges differ somewhat from a random one's. The stack has no carriers to screen its interfaces' polarisation charges, so each layer has a field, and there is no electron gas. It was built from the ideal lattices, and r²SCAN relaxed its atoms and its period.", "method": "Plane-wave PAW DFT in our DFT code, with waves that fade out about a cutoff of 510 eV and end at 561, the one k-point (¼, ¼, ¼) and 0.01 eV of Gaussian smearing. A model of springs sketched routes for this step, with its possible partners and the sides from which they meet. A learned potential followed those, and proposed 4 routes. The meta-GGA r²SCAN took a single point at each one's top, and relaxed the ends of each, with all atoms free in a fixed lattice. It ran a climbing-image nudged elastic band of five inner images on 3 of them, and the one with about the lowest top is given, with a preference for the named bonds and for low ends. The screened hybrid HSE06 then relaxed that route's ends and band again. The values in the double range-separated hybrid HISS are single points on HSE06's structures. A charge's periodic images are removed by this study's own solution of Komsa and Pasquarello's model for layered dielectrics. A band edge is the bulk's in the same functional, lined up by the potential in its layer. Every functional's start, top and end were solved with a search for lower electronic states. This is one step at one site of one model, and another mechanism can be lower. The energies have no vibrations, tunnelling or temperature.", "known_errors": "Against 10 measured activation energies of H₂'s reaction with dangling bonds and of the H's loss, with zero-point terms, HSE06 was 0.35 eV off on average (16% of their size). That missed our marks, but beat predicting no change between like cases. The others' mean misses were: HISS 0.36 eV (17%), r²SCAN 0.39 eV (18%). At the Si and Ge of a channel, its barriers counted from H₂ in the gas were on average 0.33 eV too low (21%), and its energies to free an H atom 0.48 eV too high (18%). Some of the measured barriers count from H₂ dissolved in the oxide, which could move that first error by 0.1 eV (6%) either way. Those are all in Si, SiGe, SiC or SiO₂, and no other material's, passivant's or step's energy was checked. In 162 cases drawn at random, a wider search from another seed found a top over 0.1 eV lower in r²SCAN for 11, by up to 1.05 eV (65% of its barrier). In 124 cases, VASP's r²SCAN barrier on the same structures differed by 0.01 eV on average (0.9%).", "conventions": "The reaction energy is the end's less the start's. Each is this route's own local minimum, with the reactants or the products side by side, and their lowest form can lie well under it. Atoms keep their numbers in the clean stack, but for added ones and the site's own H, which follow those, and z runs across the layers. Each near atom is given in one periodic image, so a bond may cross the cell's edge. An IAO charge is an atom's charge in our DFT code's intrinsic atomic orbitals. This thin cell's gap is wider than the bulk's, so it can hold a carrier on atoms that it would leave in a thick layer.", "bonds_in_HSE06": {"broken": ["Ga157–N173"], "formed": ["N129–Al177", "N173–H321"]}, "barrier_eV": {"HSE06": 2.25, "HISS": 2.53, "r²SCAN": 2.17}, "reverse_barrier_eV": {"HSE06": 0.87, "HISS": 1.0, "r²SCAN": 0.73}, "reaction_energy_eV": {"HSE06": 1.38, "HISS": 1.53, "r²SCAN": 1.44}, "agreement_of_the_functionals": {"spread_of_the_barrier": "0.36 eV, or 16% of HSE06's barrier", "all_give_the_reaction_energy_one_sign": true}, "paths": {"HSE06": {"distance_along_it_angstrom": [0.0, 0.45, 1.01, 1.46, 1.91, 2.25, 2.64], "uncorrected_energy_eV": [0.0, 0.06, 0.54, 1.38, 2.27, 1.66, 1.42], "lengths_angstrom": {"N129–Al177": [2.62, 2.81, 2.52, 2.36, 2.28, 2.21, 2.08], "Ga157–N173": [2.01, 2.0, 1.97, 2.0, 2.21, 2.42, 2.44], "N173–H321": [3.27, 2.91, 2.49, 2.05, 1.49, 1.09, 1.04], "Al177–H321": [2.6, 2.18, 2.1, 2.03, 1.95, 1.94, 2.02]}}, "r²SCAN": {"distance_along_it_angstrom": [0.0, 0.47, 0.95, 1.42, 1.89, 2.27, 2.58], "uncorrected_energy_eV": [0.0, 0.06, 0.48, 1.35, 2.19, 1.62, 1.48], "lengths_angstrom": {"N129–Al177": [2.72, 2.84, 2.59, 2.37, 2.28, 2.17, 2.08], "Ga157–N173": [2.01, 2.0, 1.97, 2.0, 2.21, 2.41, 2.42], "N173–H321": [3.23, 2.85, 2.49, 2.04, 1.48, 1.07, 1.04], "Al177–H321": [2.48, 2.11, 2.06, 2.02, 1.96, 1.97, 2.02]}}}, "hydrogen's_vibrations_in_r²SCAN": {"moving_atoms_with_all_others_held": ["H321"], "harmonic_modes_per_cm": {"start": [665, 673, 727], "top": ["1230i", 859, 1274], "end": [765, 1050, 2940]}, "zero_point_energy_to_add_eV": {"barrier": {"H": 0.004, "D": 0.003}, "reverse_barrier": {"H": -0.163, "D": -0.115}, "reaction_energy": {"H": 0.167, "D": 0.118}}}, "rates": {"about": "Estimates as (kT/h) exp(−barrier/kT), with any zero-point term above, and with no entropy or tunnelling. They are for atoms that already lie as at that end, so the supply of a reactant isn't in them. A barrier under 0.15 eV has none, nor has a path with no top between its ends, or an end that is held or that lies over a dip. The isotope ratio is from the harmonic partition functions of the modes above. An error of 0.1 eV is a factor of 18 at 125 °C, and of 6 at 400 °C.", "forward at 125 °C": {"log10_per_second": {"HSE06": -15.6, "HISS": -19.2, "r²SCAN": -14.6}, "spread_in_decades": 4.6, "rate_over_that_with_D_for_every_moving_H": 1.2}, "forward at 400 °C": {"log10_per_second": {"HSE06": -3.7, "HISS": -5.8, "r²SCAN": -3.1}, "spread_in_decades": 2.7, "rate_over_that_with_D_for_every_moving_H": 1.3}, "reverse at 125 °C": {"log10_per_second": {"HSE06": 4.0, "HISS": 2.3, "r²SCAN": 5.7}, "spread_in_decades": 3.4, "rate_over_that_with_D_for_every_moving_H": 4.1}, "reverse at 400 °C": {"log10_per_second": {"HSE06": 7.9, "HISS": 6.9, "r²SCAN": 8.9}, "spread_in_decades": 2.0, "rate_over_that_with_D_for_every_moving_H": 2.4}}, "electrons_in_HSE06": {"gap of GaN, eV": 3.21, "start": {"iao_charges": {"H321": -0.17, "Al177": 1.11, "Ga221": 0.82, "Ga217": 0.82, "Ga213": 0.82, "N173": -0.92}, "localised orbitals over the valence edge of GaN": [{"eV": 3.36, "spin": "both", "filling": 0.0, "largest_shares": {"H321": 0.13, "Ga213": 0.11, "Ga217": 0.08, "N207": 0.04}}]}, "top": {"iao_charges": {"H321": 0.13, "Al177": 1.1, "Ga221": 0.57, "Ga217": 0.77, "Ga213": 0.77, "N173": -0.88}, "localised orbitals over the valence edge of GaN": [{"eV": -0.19, "spin": "both", "filling": 1.0, "largest_shares": {"H321": 0.16, "N173": 0.12, "Ga221": 0.1, "Ga213": 0.06}}, {"eV": 2.63, "spin": "both", "filling": 0.0, "largest_shares": {"H321": 0.17, "Ga213": 0.14, "Ga217": 0.14, "N173": 0.09}}]}, "end": {"iao_charges": {"H321": 0.28, "Al177": 1.11, "Ga221": 0.61, "Ga217": 0.65, "Ga213": 0.65, "N173": -0.88}, "localised orbitals over the valence edge of GaN": [{"eV": -0.09, "spin": "both", "filling": 1.0, "largest_shares": {"Ga217": 0.13, "Ga213": 0.13, "Ga221": 0.12, "H321": 0.05}}, {"eV": 3.58, "spin": "both", "filling": 0.0, "largest_shares": {"Ga221": 0.15, "Ga217": 0.1, "Ga213": 0.09, "H321": 0.07}}]}}, "ends_in_HSE06": {"start": [{"atom": "H321", "bonds_angstrom": {}}, {"atom": "Al177", "bonds_angstrom": {"N173": 1.829, "N169": 1.83, "N165": 1.83}, "bond_angles_degrees": [119.6, 119.6, 119.6]}, {"atom": "Ga221", "bonds_angstrom": {"N237": 1.898, "N202": 1.901, "N199": 1.902}, "bond_angles_degrees": [113.6, 113.7, 116.7]}, {"atom": "Ga217", "bonds_angstrom": {"N233": 1.898, "N206": 1.902, "N197": 1.902}, "bond_angles_degrees": [113.6, 113.6, 116.5]}, {"atom": "Ga213", "bonds_angstrom": {"N229": 1.897, "N201": 1.9, "N207": 1.901}, "bond_angles_degrees": [113.7, 113.7, 116.8]}, {"atom": "N173", "bonds_angstrom": {"Al177": 1.829, "Ga183": 1.957, "Ga186": 1.958, "Ga157": 2.013}, "bond_angles_degrees": [95.5, 107.2, 107.2, 110.2, 117.3, 117.3]}], "end": [{"atom": "H321", "bonds_angstrom": {"N173": 1.039}}, {"atom": "Al177", "bonds_angstrom": {"N165": 1.832, "N169": 1.832, "N173": 1.904, "N129": 2.083}, "bond_angles_degrees": [97.5, 97.5, 101.8, 114.9, 114.9, 123.2]}, {"atom": "Ga221", "bonds_angstrom": {"N237": 1.912, "N199": 1.975, "N202": 1.975}, "bond_angles_degrees": [108.8, 110.3, 110.4]}, {"atom": "Ga217", "bonds_angstrom": {"N233": 1.942, "N206": 1.961, "N197": 1.962}, "bond_angles_degrees": [108.8, 108.8, 109.2]}, {"atom": "Ga213", "bonds_angstrom": {"N229": 1.941, "N207": 1.96, "N201": 1.962}, "bond_angles_degrees": [108.8, 108.9, 109.4]}, {"atom": "N173", "bonds_angstrom": {"H321": 1.039, "Al177": 1.904, "Ga183": 2.026, "Ga186": 2.027}, "bond_angles_degrees": [80.9, 88.9, 88.9, 111.1, 123.7, 123.7]}]}, "near_atoms_in_HSE06_angstrom": {"start": {"H321": [-0.91, 0.54, 1.24], "N173": [0.66, -0.38, -1.47], "Ga221": [0.82, -0.47, 1.79], "Al177": [-0.92, 0.53, -1.36], "Ga183": [0.67, -2.24, -0.86], "Ga186": [2.28, 0.54, -0.86], "N199": [0.63, -2.23, 1.1], "N202": [2.25, 0.57, 1.1], "N165": [-2.5, -0.38, -1.47], "N169": [-0.92, 2.36, -1.47], "Ga217": [-0.92, 2.53, 1.79], "Ga213": [-2.66, -0.47, 1.79], "N206": [0.7, 3.26, 1.1], "N207": [-2.47, -2.24, 1.1], "N163": [-0.92, -3.15, -1.49], "N162": [2.27, 2.37, -1.49], "Ga157": [0.72, -0.42, -3.49], "N237": [0.64, -0.37, 3.68], "N129": [-0.92, 0.53, -3.98], "N201": [-4.09, 0.57, 1.1], "N197": [-2.53, 3.26, 1.1], "Ga153": [-0.92, 2.42, -3.49], "Ga149": [-2.56, -0.42, -3.49], "Al241": [-0.92, 0.53, 4.3], "N229": [-2.47, -0.37, 3.68], "N233": [-0.92, 2.33, 3.68]}, "top, those over 0.1 Å from the start": {"H321": [0.0, 0.0, 0.0], "N173": [0.6, -0.35, -1.31], "Ga221": [0.68, -0.39, 1.73], "Al177": [-1.0, 0.58, -1.58], "N129": [-0.93, 0.54, -3.86]}, "end, those over 0.1 Å from the start": {"H321": [0.26, -0.15, -0.33], "N173": [0.61, -0.35, -1.29], "Ga221": [0.65, -0.37, 1.82], "Al177": [-0.99, 0.57, -1.74], "Ga217": [-0.91, 2.3, 1.75], "Ga213": [-2.44, -0.36, 1.75], "Ga157": [0.72, -0.42, -3.73], "N129": [-0.94, 0.54, -3.82], "Ga153": [-0.92, 2.53, -3.51], "Ga149": [-2.65, -0.47, -3.51]}}, "other_routes_in_r²SCAN": ["It came to the given one's energies again.", "It came to the given one's energies again."], "run_times": ["r²SCAN relaxation in our DFT code (320 atoms): 90 s on 16 vCPUs (AMD EPYC).", "r²SCAN single point with a search for lower states in our DFT code, 4 runs (320 atoms): 120 to 458 s each on 32 vCPUs (AMD EPYC, Intel Xeon).", "sketches of the reaction's routes from a model of springs: 5 s on 2 vCPUs (AMD EPYC).", "searches for saddles and their ends with a learned potential, and not DFT (320 atoms): 71 s on one shared H100.", "r²SCAN single point in our DFT code, 4 runs (320 atoms): 69 to 155 s each on 16 vCPUs (AMD EPYC, AMD EPYC 9755, Intel Xeon).", "r²SCAN relaxation of a reaction's end in our DFT code, 8 runs (320 atoms): 138 to 855 s each on 16 vCPUs (AMD EPYC, Intel Xeon).", "r²SCAN elastic band in our DFT code, 3 runs (320 atoms): 593 to 1,744 s each on 32 vCPUs (AMD EPYC, Intel Xeon).", "HSE06 relaxation in our DFT code (320 atoms): 226 s on 32 vCPUs (AMD EPYC).", "HSE06 single point with a search for lower states in our DFT code (320 atoms): 52 s on one H200.", "HSE06 relaxation of a reaction's end in our DFT code, 2 runs (320 atoms): 285 to 393 s each on 32 vCPUs (Intel Xeon).", "HSE06 elastic band in our DFT code (320 atoms): 110 s on one H100.", "HSE06 single point with a search for lower states in our DFT code, 3 runs (320 atoms): 53 to 59 s each on one H100.", "HISS single point with a search for lower states in our DFT code, 3 runs (320 atoms): 66 to 75 s each on one H100.", "HISS single point with a search for lower states in our DFT code (320 atoms): 78 s on one H200.", "r²SCAN displacements of hydrogen in our DFT code, 3 runs (320 atoms): 312 to 550 s each on 16 vCPUs (AMD EPYC, Intel Xeon)."]}